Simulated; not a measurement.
{"material": "Cu(111) on Mo-ended Mo₃Si(001) (A15 structure)", "family": "metal films on silicides and a germanide", "design": {"metal": "Cu(111)", "substrate": "Mo3Si(001):Mo"}, "interface": "Cu(111) on Mo-ended Mo₃Si(001) (A15 structure)", "metal_structure": "fcc", "model": "A clean film on a clean face, at 0 K. It is strained to a common cell with at least six of its atoms to a layer, and never to a smaller one or a multiple of that, even where the two lattices match, so it usually meets the face at many different sites. The work of adhesion is the work to part them, or twice the metal's surface energy if that is less. The contact angle follows from it by the Young–Dupré equation.", "method": "r²SCAN+rVV10 with PAW at 450 eV, in the DFT code. The learned potential PET-MAD searched for the face's reconstruction and the film's placing, and DFT relaxed the lowest that it found, with the ceramic's lower half held and the film's outer layers rigid. There is no dipole correction. Each material's crystal and surface energy, and an insulator's band edges, were calculated once beforehand, and aren't among this design's timed runs.", "check_against_measurements": {"summary": "No measurement of wetting was found for these crystals, so the values are unchecked. On insulating oxides and halides, the same method's changes were 0.73 J/m² off, against 0.84 for predicting none.", "properties": {}}, "warnings": ["This face's ending names its highest atoms, or an ionic crystal's highest cation, which needn't make up its whole outer plane."], "work_of_adhesion_J_per_m2": 3.25, "work_to_part_J_per_m2": 3.25, "work_to_part_before_sides_relax_J_per_m2": 4.17, "work_to_part_by_PET_MAD_J_per_m2": 2.61, "given_back_as_sides_relax_J_per_m2": {"film": 0.86, "ceramic": 0.05}, "contact_angle_degrees": 41, "metal_surface_energy_J_per_m2": 1.85, "ceramic_surface_energy_mean_of_both_faces_J_per_m2": 3.13, "first_layer_above_highest_ceramic_atom_angstrom": 1.62, "first_layer_to_nearest_ceramic_atom": {"Cu–Mo": {"least_angstrom": 2.32, "mean_angstrom": 2.66, "film_atoms": 17, "film_atoms_near_the_least": 6, "near_means_within_angstrom": 0.35}, "Cu–Si": {"least_angstrom": 2.44, "mean_angstrom": 3.25, "film_atoms": 17, "film_atoms_near_the_least": 6, "near_means_within_angstrom": 0.35}}, "in_the_top_angstrom_of_a_cell_of_the_bare_face": "1 Mo and 1 Si", "area_angstrom2": 95.0, "film_principal_strains": [0.0404, -0.0214], "angle_as_laid_between_film_shortest_in_plane_bond_and_face_shortest_repeat_degrees": 6.3, "k_mesh": [4, 2, 1], "crystals": ["Mo₃Si is indexed in Pm-3n, with a = 4.874 Å, as DFT relaxed it. It started from the Crystallography Open Database's entry 1539541, which PET-MAD relaxed first."], "structure_relaxed_by_PET_MAD": {"cell_angstrom": [[4.874, 4.874, 0.0], [-9.748, 9.748, 0.0], [0.0, 0.0, 27.414]], "elements": ["Mo", "Mo", "Mo", "Mo", "Mo", "Mo", "Mo", "Mo", "Si", "Si", "Si", "Si", "Mo", "Mo", "Mo", "Mo", "Mo", "Mo", "Mo", "Mo", "Mo", "Mo", "Mo", "Mo", "Si", "Si", "Si", "Si", "Mo", "Mo", "Mo", "Mo", "Mo", "Mo", "Mo", "Mo", "Mo", "Mo", "Mo", "Mo", "Si", "Si", "Si", "Si", "Mo", "Mo", "Mo", "Mo", "Mo", "Mo", "Mo", "Mo", "Mo", "Mo", "Mo", "Mo", "Si", "Si", "Si", "Si", "Mo", "Mo", "Mo", "Mo", "Cu", "Cu", "Cu", "Cu", "Cu", "Cu", "Cu", "Cu", "Cu", "Cu", "Cu", "Cu", "Cu", "Cu", "Cu", "Cu", "Cu", "Cu", "Cu", "Cu", "Cu", "Cu", "Cu", "Cu", "Cu", "Cu", "Cu", "Cu", "Cu", "Cu", "Cu", "Cu", "Cu", "Cu", "Cu", "Cu", "Cu", "Cu", "Cu", "Cu", "Cu", "Cu", "Cu", "Cu", "Cu", "Cu", "Cu", "Cu", "Cu", "Cu", "Cu", "Cu", "Cu", "Cu", "Cu", "Cu", "Cu", "Cu", "Cu", "Cu", "Cu", "Cu", "Cu", "Cu", "Cu", "Cu", "Cu", "Cu"], "positions_angstrom": [[-3.638, 4.873, 5.65], [-3.638, 9.747, 5.65], [-8.512, 9.747, 5.65], [1.236, 4.873, 5.65], [-1.237, 4.875, 5.65], [-1.237, 9.749, 5.65], [-6.111, 9.749, 5.65], [3.637, 4.875, 5.65], [-2.438, 7.311, 5.5], [-2.438, 12.185, 5.5], [2.436, 2.437, 5.5], [2.436, 7.311, 5.5], [-4.874, 7.311, 6.526], [-4.874, 12.185, 6.526], [-0.0, 2.437, 6.526], [-0.0, 7.311, 6.526], [-2.437, 8.522, 7.917], [-7.311, 8.522, 7.917], [2.437, 3.648, 7.917], [-2.437, 3.648, 7.917], [-2.438, 6.1, 7.917], [-2.438, 10.974, 7.917], [-7.312, 10.974, 7.917], [2.437, 6.1, 7.917], [-0.0, 9.748, 7.918], [-4.874, 9.748, 7.918], [4.874, 4.874, 7.918], [-0.0, 4.874, 7.918], [-4.874, 7.311, 9.074], [-4.874, 12.185, 9.074], [-0.0, 2.437, 9.074], [-0.0, 7.311, 9.074], [-3.652, 4.877, 10.35], [-3.658, 9.745, 10.343], [-8.54, 9.746, 10.345], [1.213, 4.876, 10.37], [-1.213, 4.877, 10.367], [-1.213, 9.745, 10.348], [-6.097, 9.743, 10.34], [3.647, 4.871, 10.351], [-2.429, 7.31, 10.371], [-7.313, 7.309, 10.355], [2.432, 2.444, 10.372], [-2.437, 2.439, 10.37], [-4.866, 7.312, 11.548], [-4.89, 12.171, 11.552], [-0.001, 2.438, 11.54], [0.011, 7.318, 11.553], [-2.421, 8.546, 12.788], [-7.333, 8.514, 12.771], [2.408, 3.652, 12.853], [-2.424, 3.686, 12.79], [-2.403, 6.098, 12.842], [-2.436, 10.954, 12.78], [-7.337, 10.933, 12.774], [2.445, 6.087, 12.808], [-4.85, 4.907, 12.829], [-4.887, 9.735, 12.814], [-0.037, -0.031, 12.805], [0.011, 4.895, 12.918], [-4.86, 7.323, 13.899], [-4.939, 12.137, 13.906], [-0.029, 2.38, 13.886], [0.066, 7.408, 13.907], [-5.41, 15.972, 16.032], [-1.5, 18.651, 15.623], [-2.614, 16.514, 15.45], [-6.971, 17.884, 15.557], [-3.146, 20.564, 15.6], [-4.152, 18.369, 15.867], [-8.39, 19.96, 15.358], [-9.475, 17.85, 16.145], [-5.825, 20.119, 15.467], [-9.738, 22.375, 16.184], [-10.907, 19.642, 15.079], [-7.216, 22.228, 15.457], [-11.039, 24.212, 15.018], [-12.234, 21.902, 15.405], [-8.519, 24.38, 15.006], [-13.574, 24.118, 15.005], [-9.839, 26.164, 16.17], [-4.126, 16.768, 17.848], [-5.32, 14.422, 17.832], [-1.647, 17.015, 17.829], [-5.662, 18.727, 17.742], [-6.859, 16.477, 17.835], [-2.978, 19.079, 17.824], [-7.084, 20.756, 17.618], [-8.14, 18.543, 17.884], [-4.548, 20.974, 17.767], [-8.388, 22.759, 17.937], [-9.716, 20.404, 17.627], [-6.021, 23.1, 17.886], [-10.024, 24.553, 17.798], [-11.241, 22.394, 17.89], [-12.357, 20.177, 17.396], [-12.531, 24.482, 17.412], [-13.619, 22.253, 17.907], [-3.0, 17.554, 19.858], [-4.147, 15.26, 19.858], [-5.294, 12.967, 19.858], [-4.434, 19.561, 19.858], [-5.581, 17.267, 19.858], [-6.727, 14.974, 19.858], [-5.867, 21.568, 19.858], [-7.014, 19.274, 19.858], [-8.161, 16.981, 19.858], [-7.301, 23.575, 19.858], [-8.448, 21.281, 19.858], [-9.594, 18.988, 19.858], [-8.734, 25.582, 19.858], [-9.881, 23.288, 19.858], [-11.028, 20.994, 19.858], [-11.315, 25.295, 19.858], [-12.462, 23.002, 19.858], [-5.485, 15.834, 21.914], [-1.758, 18.414, 21.914], [-2.905, 16.12, 21.914], [-6.918, 17.841, 21.914], [-3.191, 20.421, 21.914], [-4.338, 18.128, 21.914], [-8.352, 19.848, 21.914], [-9.499, 17.554, 21.914], [-5.772, 20.134, 21.914], [-9.786, 21.855, 21.914], [-10.932, 19.561, 21.914], [-7.205, 22.141, 21.914], [-11.219, 23.862, 21.914], [-12.366, 21.568, 21.914], [-8.639, 24.148, 21.914], [-13.8, 23.575, 21.914], [-10.072, 26.155, 21.914]]}, "structure_relaxed_by_DFT": {"cell_angstrom": [[4.874, 4.874, 0.0], [-9.748, 9.748, 0.0], [0.0, 0.0, 27.414]], "elements": ["Mo", "Mo", "Mo", "Mo", "Mo", "Mo", "Mo", "Mo", "Si", "Si", "Si", "Si", "Mo", "Mo", "Mo", "Mo", "Mo", "Mo", "Mo", "Mo", "Mo", "Mo", "Mo", "Mo", "Si", "Si", "Si", "Si", "Mo", "Mo", "Mo", "Mo", "Mo", "Mo", "Mo", "Mo", "Mo", "Mo", "Mo", "Mo", "Si", "Si", "Si", "Si", "Mo", "Mo", "Mo", "Mo", "Mo", "Mo", "Mo", "Mo", "Mo", "Mo", "Mo", "Mo", "Si", "Si", "Si", "Si", "Mo", "Mo", "Mo", "Mo", "Cu", "Cu", "Cu", "Cu", "Cu", "Cu", "Cu", "Cu", "Cu", "Cu", "Cu", "Cu", "Cu", "Cu", "Cu", "Cu", "Cu", "Cu", "Cu", "Cu", "Cu", "Cu", "Cu", "Cu", "Cu", "Cu", "Cu", "Cu", "Cu", "Cu", "Cu", "Cu", "Cu", "Cu", "Cu", "Cu", "Cu", "Cu", "Cu", "Cu", "Cu", "Cu", "Cu", "Cu", "Cu", "Cu", "Cu", "Cu", "Cu", "Cu", "Cu", "Cu", "Cu", "Cu", "Cu", "Cu", "Cu", "Cu", "Cu", "Cu", "Cu", "Cu", "Cu", "Cu", "Cu", "Cu", "Cu", "Cu"], "positions_angstrom": [[-3.638, 4.873, 5.65], [-3.638, 9.747, 5.65], [-8.512, 9.747, 5.65], [1.236, 4.873, 5.65], [-1.237, 4.875, 5.65], [-1.237, 9.749, 5.65], [-6.111, 9.749, 5.65], [3.637, 4.875, 5.65], [-2.438, 7.311, 5.5], [-2.438, 12.185, 5.5], [2.436, 2.437, 5.5], [2.436, 7.311, 5.5], [-4.874, 7.311, 6.526], [-4.874, 12.185, 6.526], [-0.0, 2.437, 6.526], [-0.0, 7.311, 6.526], [-2.437, 8.522, 7.917], [-7.311, 8.522, 7.917], [2.437, 3.648, 7.917], [-2.437, 3.648, 7.917], [-2.438, 6.1, 7.917], [-2.438, 10.974, 7.917], [-7.312, 10.974, 7.917], [2.437, 6.1, 7.917], [-0.0, 9.748, 7.918], [-4.874, 9.748, 7.918], [4.874, 4.874, 7.918], [-0.0, 4.874, 7.918], [-4.874, 7.311, 9.074], [-4.874, 12.185, 9.074], [0.0, 2.437, 9.074], [0.0, 7.311, 9.074], [-3.651, 4.884, 10.372], [-3.658, 9.749, 10.357], [-8.545, 9.745, 10.361], [1.21, 4.877, 10.382], [-1.207, 4.881, 10.384], [-1.208, 9.753, 10.362], [-6.097, 9.745, 10.353], [3.648, 4.873, 10.37], [-2.43, 7.312, 10.348], [-7.314, 7.311, 10.336], [2.43, 2.446, 10.356], [-2.439, 2.443, 10.353], [-4.865, 7.315, 11.528], [-4.898, 12.175, 11.523], [-0.008, 2.436, 11.511], [0.015, 7.33, 11.522], [-2.411, 8.547, 12.763], [-7.342, 8.499, 12.759], [2.389, 3.629, 12.86], [-2.418, 3.684, 12.781], [-2.388, 6.141, 12.813], [-2.44, 10.976, 12.763], [-7.354, 10.946, 12.745], [2.442, 6.116, 12.79], [-4.837, 4.915, 12.878], [-4.893, 9.733, 12.813], [-0.061, -0.04, 12.862], [0.023, 4.901, 12.974], [-4.86, 7.317, 13.856], [-4.917, 12.142, 13.85], [-0.03, 2.403, 13.836], [0.035, 7.385, 13.855], [-5.394, 15.969, 15.94], [-1.504, 18.69, 15.468], [-2.614, 16.527, 15.429], [-6.97, 17.844, 15.524], [-3.153, 20.561, 15.514], [-4.136, 18.393, 15.753], [-8.382, 19.886, 15.167], [-9.446, 17.856, 16.056], [-5.882, 20.031, 15.267], [-9.739, 22.482, 16.109], [-10.924, 19.639, 15.078], [-7.232, 22.213, 15.425], [-11.047, 24.238, 14.965], [-12.221, 21.906, 15.393], [-8.509, 24.39, 14.962], [-13.547, 24.104, 15.006], [-9.849, 26.161, 16.094], [-4.119, 16.762, 17.734], [-5.313, 14.403, 17.702], [-1.637, 17.013, 17.738], [-5.647, 18.707, 17.622], [-6.859, 16.453, 17.726], [-2.969, 19.063, 17.707], [-7.067, 20.726, 17.507], [-8.13, 18.532, 17.786], [-4.549, 20.955, 17.639], [-8.36, 22.726, 17.835], [-9.703, 20.4, 17.433], [-6.007, 23.088, 17.768], [-10.002, 24.53, 17.685], [-11.236, 22.368, 17.791], [-12.35, 20.162, 17.333], [-12.507, 24.482, 17.392], [-13.607, 22.252, 17.79], [-2.996, 17.541, 19.728], [-4.143, 15.247, 19.728], [-5.289, 12.954, 19.728], [-4.429, 19.548, 19.728], [-5.576, 17.254, 19.728], [-6.723, 14.961, 19.728], [-5.863, 21.555, 19.728], [-7.01, 19.261, 19.728], [-8.157, 16.968, 19.728], [-7.296, 23.562, 19.728], [-8.443, 21.268, 19.728], [-9.59, 18.975, 19.728], [-8.73, 25.569, 19.728], [-9.877, 23.275, 19.728], [-11.024, 20.982, 19.728], [-11.31, 25.282, 19.728], [-12.457, 22.989, 19.728], [-5.481, 15.821, 21.784], [-1.753, 18.401, 21.784], [-2.9, 16.108, 21.784], [-6.914, 17.828, 21.784], [-3.187, 20.408, 21.784], [-4.334, 18.115, 21.784], [-8.348, 19.835, 21.784], [-9.494, 17.541, 21.784], [-5.767, 20.122, 21.784], [-9.781, 21.842, 21.784], [-10.928, 19.548, 21.784], [-7.201, 22.128, 21.784], [-11.215, 23.849, 21.784], [-12.362, 21.555, 21.784], [-8.634, 24.136, 21.784], [-13.795, 23.562, 21.784], [-10.068, 26.142, 21.784]]}, "run_times": ["search of a film's placings with PET-MAD (132 atoms): 128 s on 16 vCPUs (AMD EPYC).", "r²SCAN+rVV10 relaxation of a slab, 5 runs (64 to 132 atoms): 37 to 859 s each on 16 vCPUs (AMD EPYC, Intel Xeon)."]}